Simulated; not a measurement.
{"material": "amorphous Ti₆₂Nb₂₄La₁₄ oxide", "nominal_atomic_percent": {"La": 4.59, "Nb": 7.87, "O": 67.21, "Ti": 20.33}, "how_its_cells_were_made": "The learned potential PET-MAD-S 1.6 cooled 6 melts of about 99 atoms (starting temperature 3000 to 4000 K) at 67 to 88 K/ps, with its pressure corrected to DFT's, to 45% of their starting temperature, and then to 300 K in a few ps. VASP, in r²SCAN+rVV10 without spin, then relaxed each glass's atoms and volume at 0 K. Springs kept the hot anions from pairing. So fast a quench leaves more disorder than a real glass has, and the composition may really crystallise or unmix.", "cell": "Number 3 of 6. One cell's values scatter about the glass's.", "atoms_in_the_cell": {"La": 4, "Nb": 8, "O": 66, "Ti": 20}, "structure": {"method": "A learned potential's quench, last relaxed in r²SCAN+rVV10 by our DFT code.", "cubic_cell_side_angstrom": 10.708, "positions_angstrom": {"La": [[4.58, 8.74, 10.02], [8.16, 2.2, 7.31], [10.19, 5.05, 9.88], [3.65, 8.76, 3.63]], "Nb": [[2.33, 5.7, 6.71], [9.88, 1.7, 1.78], [0.24, 10.42, 9.34], [2.14, 9.11, 6.73], [0.99, 2.63, 7.55], [7.27, 6.31, 1.27], [5.54, 5.34, 8.02], [1.88, 2.16, 0.12]], "O": [[0.38, 0.73, 0.69], [4.1, 0.28, 3.14], [1.82, 3.48, 3.45], [3.09, 1.61, 1.47], [0.29, 8.46, 2.43], [1.13, 6.18, 0.73], [8.28, 9.69, 1.35], [6.03, 3.96, 9.42], [6.29, 6.97, 8.5], [3.11, 5.76, 2.96], [10.32, 4.02, 7.46], [0.37, 9.39, 7.72], [2.31, 1.15, 7.12], [4.16, 5.52, 9.48], [9.16, 10.54, 9.75], [8.46, 6.96, 10.54], [2.49, 3.9, 7.11], [5.63, 10.62, 0.66], [6.58, 1.16, 3.24], [4.55, 0.16, 8.5], [8.07, 4.55, 0.79], [8.48, 9.01, 4.45], [1.9, 0.64, 9.6], [1.0, 5.29, 5.44], [7.38, 2.95, 5.06], [5.12, 2.4, 7.47], [7.0, 1.35, 9.36], [8.7, 3.3, 9.34], [5.35, 4.38, 4.85], [3.59, 9.97, 5.84], [4.28, 5.93, 6.79], [8.86, 0.44, 5.63], [3.01, 8.5, 1.22], [0.04, 5.21, 2.9], [1.05, 6.21, 7.91], [6.91, 9.16, 9.61], [2.74, 4.05, 0.81], [8.46, 8.91, 7.52], [9.85, 2.58, 3.48], [0.35, 3.15, 1.13], [7.0, 5.49, 3.3], [10.43, 1.29, 8.05], [6.07, 0.77, 5.75], [5.15, 7.0, 3.69], [1.42, 0.86, 3.6], [1.11, 3.29, 9.39], [2.35, 7.62, 5.65], [5.98, 7.45, 0.79], [6.06, 9.24, 4.18], [4.74, 2.94, 2.96], [8.23, 1.72, 0.95], [2.94, 8.55, 8.24], [3.82, 2.01, 5.12], [7.21, 6.71, 5.61], [3.59, 2.61, 9.76], [0.57, 8.77, 10.26], [6.97, 4.54, 7.06], [8.21, 7.41, 2.58], [5.42, 5.07, 1.36], [0.53, 10.02, 5.41], [0.36, 2.44, 5.63], [9.21, 4.84, 5.23], [5.57, 2.5, 0.51], [10.14, 7.49, 5.87], [9.06, 6.33, 8.1], [9.67, 0.19, 3.07]], "Ti": [[1.74, 4.92, 2.13], [4.91, 5.2, 3.18], [7.27, 4.83, 5.13], [9.29, 9.04, 2.67], [5.62, 2.46, 4.56], [0.03, 4.07, 4.25], [7.15, 10.68, 4.56], [2.86, 1.87, 3.46], [1.3, 7.97, 0.98], [6.96, 7.54, 4.1], [4.41, 4.17, 10.7], [10.59, 0.89, 4.7], [10.08, 5.82, 6.64], [5.15, 1.74, 9.16], [5.14, 1.19, 1.88], [7.96, 7.72, 8.83], [7.49, 10.53, 10.6], [4.05, 0.93, 6.72], [7.42, 3.13, 10.55], [9.61, 9.17, 6.15]]}}, "density": {"method": "The volume that VASP's r²SCAN+rVV10 gave after the learned potential's quench.", "known_error": "It was 4% from the measured density (root mean square) in 45 oxide glasses and dense films.", "g_per_cm3": 4.48}, "thermal_conductivity": {"method": "Calculated by the harmonic theory of Allen and Feldman, in r²SCAN+rVV10 without spin, by our plane-wave PAW DFT code. That relaxed the cell's atoms again at its volume, to 0.003 eV/Å, and found its force constants by perturbation theory, at 500 eV and Γ. They were interpolated to 4×4×4 wavevectors, with the long-ranged forces of the Born charges. A mode's diffusivity sums its couplings to the others by the heat flux, and we gave that sum's delta function a Gaussian's standard deviation of 1.2 meV, which is four spacings of the lower half of the modes. The modes have Bose–Einstein statistics, and the structure is frozen at every temperature. Anharmonicity, the long free paths of sound waves, any electrons' heat and a film's interfaces are left out.", "known_error": "It usually reads low, and it failed its check on films. For about 55 bulk oxide glasses at room temperature, it gave a median 0.8 of the measured value, and 0.65 to 1.1 for eight in ten. About a quarter of those were measured as diffusivities, which we multiplied by our own heat capacities. For 19 oxide and nitride films the median was 0.8 too, but that range was 0.5 to 1.6, and it predicted the changes between one laboratory's films no better than assuming none. In–Zn and In–Ga–Zn oxides read 0.45 to 0.75, and no oxide of Hf or Zr could be checked. Other temperatures are nearly unchecked, and the cold values can be much lower still, as Si₃N₄'s was at 100 K.", "at_300_k_w_per_m_k": 0.952, "along_x_y_and_z_at_300_k_w_per_m_k": [0.933, 0.971, 0.951], "by_temperature_w_per_m_k": {"100 K": 0.445, "150 K": 0.638, "200 K": 0.779, "250 K": 0.879, "300 K": 0.952, "400 K": 1.04, "500 K": 1.09, "600 K": 1.13}}, "dielectric_response": {"method": "Perturbation theory in r²SCAN+rVV10 by our DFT code, on a shifted 2×2×2 mesh, with the ions' part from the harmonic modes at Γ. One soft mode can dominate that part in a cell.", "known_error": "These weren't themselves checked against measurements. In 356 oxide cells both constants were a median 2% above those of a method in VASP, whose static constant erred by about 25% against measured oxides. That one was 1.6 to 1.8 times too high for five of nine films with much La or Zr, and only 0.4 to 0.6 of the four highest measured constants, those of Nb₂O₅, SrTa₂O₆, LaLuO₃ and a bismuth borate.", "electronic_dielectric_constant": 5.1, "static_dielectric_constant": 30.8, "mean_born_charges_e": {"La": 4.59, "Nb": 6.2, "O": -2.61, "Ti": 5.22}}, "run_times": ["r²SCAN+rVV10 relaxation, perturbation theory with a field and Allen–Feldman sums in our DFT code (98 atoms): 559 s on 16 vCPUs (AMD EPYC)."]}